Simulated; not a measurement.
{"formula": "NiPSe3", "space_group": "R-3", "property": "magnetic ground state among collinear orders", "method": {"name": "r²SCAN+rVV10", "program": "dft", "known_error": "On insulators without a U in our tests, it told rightly whether a magnet has a net moment or is an antiferromagnet in 124 of 135, missed measured ordered moments by 0.4 μB on average, and gave an order to 9 of 22 that really have none. Its competing phases and elements may have used any of our builds. Put on one zero, their energies agreed within 0.13 meV per atom in nine of ten, but about one magnetic run in fifty ended in another state."}, "notes": ["The moments are spins alone, and a site's is that within a sphere whose radius is about 0.4 of its atom's shortest bond.", "Without a U, the gap in r²SCAN+rVV10 of a compound with moments on an open d shell can be several times too narrow."], "caution": "Some of these results are doubtful; see the notes after them.", "structure": {"cell": {"a": 6.137, "c": 19.688}, "sites": [["Ni", "6c", 0, 0, 0.1666], ["P", "6c", 0, 0, 0.4443], ["Se", "18f", 0.0002, 0.3502, 0.4194]], "relaxed_in": "r²SCAN+rVV10", "starting_structure": "a calculated one from the Alexandria database"}, "values": {"magnetic_order": "antiferromagnetic", "kind_of_order_is_decided_in_this_method": true, "net_moment_μB_per_formula_unit": 0.0, "site_moments_μB": {"Ni": [1.32, -1.32], "Se": [0.07, -0.07, 0.0]}, "list_of_orders": [{"order": "the ground state's order (spins opposed in 1/3 of the Ni–Ni pairs at 3.55 Å and none at 6.55 Å)", "energy_meV_per_magnetic_atom": -57}, {"order": "spins opposed in 1/3 of the Ni–Ni pairs at 3.55 Å and all at 6.55 Å", "energy_meV_per_magnetic_atom": -55}, {"order": "spins opposed in all of the Ni–Ni pairs at 3.55 Å and all at 6.55 Å", "energy_meV_per_magnetic_atom": -46}, {"order": "spins opposed in all of the Ni–Ni pairs at 3.55 Å and none at 6.55 Å", "energy_meV_per_magnetic_atom": -41}, {"order": "parallel spins", "energy_meV_per_magnetic_atom": 0}]}, "ground_state": {"method": "r²SCAN+rVV10", "program": "dft", "energy_above_hull_meV_per_atom": 0}, "notes_on_the_results": {"notes": ["By their coarse meshes of k-points, the list's energies can be several meV off.", "Spins are opposed in 1/3 of the Ni–Ni pairs at 3.54 Å. The spins form (101) layers 1.7 to 3.4 Å apart, two up and two down.", "This is the lowest state found from nine collinear starts. The list's distances and energies, per Ni, are from rougher runs with fewer k-points, on the structure relaxed from parallel spins. With the two compared states relaxed and with the full k-points, this state lies 58 meV per Ni below parallel spins. The list leaves out further states, from −10.8 up.", "In its magnetic order, a distortion strains the crystal by up to 0.2%, which is averaged out in the structure that is given."]}}